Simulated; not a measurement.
{"formula": "YOCl", "space_group": "R-3m", "property": "phonon spectrum", "method": {"name": "harmonic phonons by finite displacements in r²SCAN+rVV10", "program": "The DFT code for the forces and phonopy 4.13 for the interpolation, with our own scripts for the force constants and sums", "known_error": "In our tests of r²SCAN on insulators without moments, the highest optical frequency at Γ, without any longitudinal shift, was typically 1.3% from the measured one (91 crystals) and the entropy at 298 K 1.2% (62), with nine in ten within about 6 and 4%, but one soft polar mode was 30% too low."}, "notes": ["The force constants are from frozen waves at 8 distinct wavevectors, on a superlattice that is at least 15 Å across.", "The LO–TO splitting is from Born charges and ε∞ found by perturbation theory with r²SCAN.", "The optical frequencies at Γ are without the shift of the longitudinal modes.", "The sums over the modes are given whether or not the crystal survives to each temperature, and leave out anharmonicity and thermal expansion.", "An instability between the calculated wavevectors could be missed, as could a weak one to a uniform strain.", "The Debye temperature is that of a Debye spectrum with the same mean frequency, and can lie far from the usual one, which rests on the sound waves.", "The dispersion's lines are in the reciprocal axes of the conventional cell, and run from Γ up to the wave that doubles the primitive cell. A point with * is interpolated, which is least sure for the lowest branches, and can make a real mode imaginary. At ζ = 0 the longitudinal modes have their shift for that direction.", "Wavevectors q are in the reciprocal axes of the conventional cell.", "The remaining notes are on the crystal's structure and ground state.", "The gap in r²SCAN+rVV10 is typically 20 to 30% too narrow, by our tests."], "structure": {"cell": {"a": 3.782, "c": 27.903}, "sites": [["Y", "6c", 0, 0, 0.2178], ["O", "6c", 0, 0, 0.1364], ["Cl", "6c", 0, 0, 0.387]], "relaxed_in": "r²SCAN+rVV10", "starting_structure": "a calculated one from the Materials Project"}, "values": {"has_imaginary_modes": false, "highest_frequency_cm-1": 580, "optical_frequencies_at_gamma_cm-1": [107, 107, 171, 175, 175, 183, 183, 245, 308, 387, 387, 446, 446, 476, 511], "highest_longitudinal_frequency_at_gamma_cm-1": 580, "frequencies_at_zone_boundary_cm-1": {"q = (0, 0, 3/2)": [18, 18, 37, 104, 104, 161, 177, 177, 181, 181, 271, 305, 387, 387, 446, 446, 476, 580], "q = (0, 1/2, 1)": [121, 126, 150, 152, 167, 188, 190, 192, 212, 212, 265, 284, 345, 374, 378, 455, 514, 546], "q = (1/2, 0, 1/2)": [121, 125, 147, 155, 171, 188, 194, 196, 203, 210, 268, 280, 345, 375, 378, 455, 513, 546]}, "dispersion_cm-1": {"(ζ, 0, 0)": {"ζ = 0": [0, 0, 0, 107, 107, 171, 175, 183, 183, 202, 245, 308, 387, 447, 447, 476, 511, 535], "ζ = 3/8*": [108, 108, 142, 148, 171, 181, 189, 192, 206, 226, 255, 273, 350, 366, 403, 455, 518, 547], "ζ = 3/4": [69, 80, 126, 128, 162, 171, 176, 185, 205, 227, 258, 260, 366, 385, 426, 452, 522, 550], "ζ = 9/8*": [36, 45, 72, 112, 132, 158, 176, 183, 193, 201, 260, 286, 382, 420, 442, 447, 508, 552], "ζ = 3/2": [121, 126, 150, 152, 167, 188, 190, 192, 212, 212, 265, 284, 345, 374, 378, 455, 514, 546]}, "(ζ, ζ, 0)": {"ζ = 0": [0, 0, 0, 107, 107, 171, 175, 183, 183, 202, 245, 308, 387, 447, 447, 476, 511, 535], "ζ = 1/6*": [81, 100, 136, 141, 163, 171, 179, 188, 208, 236, 246, 260, 363, 376, 417, 455, 531, 540], "ζ = 1/4": [119, 143, 147, 166, 179, 188, 192, 193, 206, 234, 249, 254, 342, 362, 385, 467, 528, 530], "ζ = 1/3*": [138, 138, 172, 177, 185, 189, 190, 197, 217, 238, 244, 244, 332, 366, 367, 477, 526, 526], "ζ = 1/2": [121, 126, 150, 152, 167, 188, 190, 192, 212, 212, 265, 284, 345, 374, 378, 455, 514, 546]}, "(0, 0, ζ)": {"ζ = 0": [0, 0, 0, 107, 107, 171, 175, 175, 183, 183, 265, 308, 387, 387, 447, 447, 476, 580], "ζ = 3/8*": [7, 7, 14, 106, 106, 169, 175, 175, 183, 183, 266, 308, 387, 387, 446, 446, 476, 580], "ζ = 3/4*": [12, 12, 26, 106, 106, 166, 176, 176, 182, 182, 268, 307, 387, 387, 446, 446, 476, 580], "ζ = 9/8*": [16, 16, 34, 105, 105, 163, 176, 176, 182, 182, 270, 306, 387, 387, 446, 446, 476, 580], "ζ = 3/2": [18, 18, 37, 104, 104, 161, 177, 177, 181, 181, 271, 305, 387, 387, 446, 446, 476, 580]}}, "density_of_states": {"bin_width_cm-1": 40, "percent_of_modes": [1, 2, 6, 14, 23, 10, 10, 1, 4, 9, 3, 6, 2, 9, 0]}, "mean_frequency_cm-1": 267, "mean_frequency_by_element_cm-1": {"Y": 193, "O": 424, "Cl": 185}, "debye_temperature_of_the_mean_frequency_K": 512, "widest_gap_cm-1": 24, "branch_groups": [{"branches": 12, "range_cm-1": [0, 308], "kinetic_energy_percent": {"Cl": 49, "Y": 47}}, {"branches": 6, "range_cm-1": [332, 580], "kinetic_energy_percent": {"O": 93}}], "zero_point_energy_meV_per_atom": 49.7, "vibrational_free_energy_meV_per_atom": {"50 K": 49, "100 K": 48, "200 K": 36, "298 K": 15, "600 K": -88, "1000 K": -282}, "vibrational_entropy_J_per_K_mol_atoms": {"50 K": 1.5, "100 K": 6.2, "200 K": 16.2, "298 K": 24.2, "600 K": 40.1, "1000 K": 52.6}, "isochoric_heat_capacity_J_per_K_mol_atoms": {"50 K": 3.5, "100 K": 10.6, "200 K": 18.2, "298 K": 21.3, "600 K": 23.9, "1000 K": 24.6}, "isochoric_specific_heat_at_298_K_J_per_g_K": 0.455, "mean_on_site_force_constant_N_per_m": {"Y": 233, "O": 179, "Cl": 77}, "rms_displacement_along_one_axis_at_298_K_Å": {"Y": 0.079, "O": 0.087, "Cl": 0.101}, "rms_displacement_along_one_axis_at_0_K_Å": {"Y": 0.036, "O": 0.054, "Cl": 0.054}, "rms_displacement_by_axis_at_298_K_Å": {"Y": {"c": 0.092, "perpendicular to c": 0.072}, "O": {"c": 0.098, "perpendicular to c": 0.081}, "Cl": {"c": 0.098, "perpendicular to c": 0.103}}}, "ground_state": {"method": "r²SCAN+rVV10", "program": "dft", "energy_above_hull_meV_per_atom": 0, "magnetic_order": "none"}, "notes_on_the_results": {"notes": ["The zone's boundary is listed only where a wave doubles the cell. The softest mode there has 65% of its kinetic energy on Y, 24% on Cl and 11% on O, and moves the atoms mostly perpendicular to c."]}, "run_times": {"this_property": ["r²SCAN+rVV10 single point, 22 runs: from 7 s (6 atoms, 128 k-points) to 25 s (12 atoms, 64 k-points) on 4 vCPUs (AMD EPYC), summing to 6.3 min.", "r²SCAN+rVV10 single point, 22 runs (24 atoms, 32 k-points): 11 to 17 s each on 16 vCPUs (AMD EPYC), summing to 5.0 min.", "r²SCAN DFPT permittivity and Born charges with their ground state (6 atoms, 100 k-points, further k-points of its own for the field's response): 20 s on 4 vCPUs (AMD EPYC).", "phonopy, phonon spectrum and thermal properties from given force constants (6 atoms): 2 s on 4 vCPUs (Intel Xeon).", "phonopy, phonon density of states from given force constants (6 atoms): 2 s on 4 vCPUs (Intel Xeon).", "phonopy, phonon dispersion from given force constants (6 atoms): 1 s on 4 vCPUs (Intel Xeon).", "Together these used 1.8 vCPU-hours."]}}